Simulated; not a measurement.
{"series": "Wet etching by H₂O₂, keeping its O–O bond, with 3 further water molecules: MO(OH)₂–NHMO(OH)₂", "what_changes": "the element M", "about": "These values are gathered from the members' own records, and the series may have further members that aren't given here. A pair of members is compared in the methods that have both. The methods disagree on it if two put it in opposite orders, each by more than any stated margin, and it's otherwise too close to tell if one is within that margin. Signs are counted likewise. A percentage is null where the mean size is within the margin. Agreement between methods doesn't show that they're right.", "quantities": [{"quantity": "the free-energy barrier at 25 °C, in kJ/mol, as the largest rise from the separate reactants, their complex or an intermediate", "methods_and_checks": ["Each cluster is a free molecule, whose name gives the bond that breaks after a dash, or as atoms 1 and 2 of its SMILES, and one step's rate isn't a film's etch rate. The functionals' values are def2-TZVPD single points by PySCF 2.15.1, in SMD water unless another continuum is named, on B3LYP-D4's structures, which a learned potential proposed, and with B3LYP-D4's vibrations. Any CCSD(T) is Psi4 1.11's DLPNO, with MP2's correction to the basis limit and ωB97M-V's solvation. The separate reactants are the cluster alone, and the etchant with its waters, each at 1 mol/L but for water, which is pure. Every method's barrier is along the path whose top is the lowest found by ωB97M-V, though it may start from a minimum beside that path, and every method's highest free energy is on that same path, which needn't be the lowest by the other methods. These calculations missed their check against measurements. ωB97M-V's barriers are 13 kJ/mol (17%) off on average for molecules in water, and order 49 of 53 clearly different pairs rightly, but its differences are about as far off as the measured ones are large. Against films' etch rates it's 27 kJ/mol (30%) off for Si, Ge and their compounds, and 44 (54%) too low for metals' oxides. It orders only 24 of 35 clear pairs of films rightly, and wrongly makes nitride faster than silica in dilute HF, and Ge slower than Si in H₂O₂.", "A metal starts with at most four neighbours here, fewer than it has in many solids, and so may react far more easily than its film. Its levels include its uptake of water, which is taken to be fast, so they aren't like for like with a nonmetal's. It can take up only the case's own few waters, which it shares with any second metal, so it may still have too few."], "members": [{"member": "NbO(OH)₂–NHNbO(OH)₂", "note": "Binding first.", "ωB97M-V": 7.5, "PBE0-D3(BJ)": 7.8, "r²SCAN-D4": 5.9, "LC-ωPBE-D3(BJ)": 9.9, "ωB97M-V in C-PCM": 4.9}, {"member": "TaO(OH)₂–NHTaO(OH)₂", "note": "Binding first.", "ωB97M-V": 43.0, "PBE0-D3(BJ)": 36.4, "r²SCAN-D4": 39.0, "LC-ωPBE-D3(BJ)": 43.4, "ωB97M-V in C-PCM": 44.1}], "agreement": {"margin": 4.0, "all methods": {"on_each_member's_sign": {"agree": 2, "disagree": 0}, "on_each_pair's_order": {"agree": 1, "disagree": 0}}, "PBE0-D3(BJ) against ωB97M-V": {"on_each_member's_sign": {"agree": 2, "disagree": 0}, "on_each_pair's_order": {"agree": 1, "disagree": 0}, "mean_difference": -3.15, "mean_absolute_difference_as_percent_of_the_mean_size": 13.7, "mean_absolute_difference_in_changes_between_members_as_percent_of_their_mean_size": 19.4}, "r²SCAN-D4 against ωB97M-V": {"on_each_member's_sign": {"agree": 2, "disagree": 0}, "on_each_pair's_order": {"agree": 1, "disagree": 0}, "mean_difference": -2.8, "mean_absolute_difference_as_percent_of_the_mean_size": 11.1, "mean_absolute_difference_in_changes_between_members_as_percent_of_their_mean_size": 6.8}, "LC-ωPBE-D3(BJ) against ωB97M-V": {"on_each_member's_sign": {"agree": 2, "disagree": 0}, "on_each_pair's_order": {"agree": 1, "disagree": 0}, "mean_difference": 1.4, "mean_absolute_difference_as_percent_of_the_mean_size": 5.5, "mean_absolute_difference_in_changes_between_members_as_percent_of_their_mean_size": 5.6}, "ωB97M-V in C-PCM against ωB97M-V": {"on_each_member's_sign": {"agree": 2, "disagree": 0}, "on_each_pair's_order": {"agree": 1, "disagree": 0}, "mean_difference": -0.75, "mean_absolute_difference_as_percent_of_the_mean_size": 7.3, "mean_absolute_difference_in_changes_between_members_as_percent_of_their_mean_size": 10.4}}}, {"quantity": "the path's highest free energy above the separate reactants at 25 °C, in kJ/mol", "methods_and_checks": ["Each cluster is a free molecule, whose name gives the bond that breaks after a dash, or as atoms 1 and 2 of its SMILES, and one step's rate isn't a film's etch rate. The functionals' values are def2-TZVPD single points by PySCF 2.15.1, in SMD water unless another continuum is named, on B3LYP-D4's structures, which a learned potential proposed, and with B3LYP-D4's vibrations. Any CCSD(T) is Psi4 1.11's DLPNO, with MP2's correction to the basis limit and ωB97M-V's solvation. The separate reactants are the cluster alone, and the etchant with its waters, each at 1 mol/L but for water, which is pure. Every method's barrier is along the path whose top is the lowest found by ωB97M-V, though it may start from a minimum beside that path, and every method's highest free energy is on that same path, which needn't be the lowest by the other methods. These calculations missed their check against measurements. ωB97M-V's barriers are 13 kJ/mol (17%) off on average for molecules in water, and order 49 of 53 clearly different pairs rightly, but its differences are about as far off as the measured ones are large. Against films' etch rates it's 27 kJ/mol (30%) off for Si, Ge and their compounds, and 44 (54%) too low for metals' oxides. It orders only 24 of 35 clear pairs of films rightly, and wrongly makes nitride faster than silica in dilute HF, and Ge slower than Si in H₂O₂.", "A metal starts with at most four neighbours here, fewer than it has in many solids, and so may react far more easily than its film. Its levels include its uptake of water, which is taken to be fast, so they aren't like for like with a nonmetal's. It can take up only the case's own few waters, which it shares with any second metal, so it may still have too few."], "members": [{"member": "NbO(OH)₂–NHNbO(OH)₂", "ωB97M-V": -59.8, "PBE0-D3(BJ)": -45.6, "r²SCAN-D4": -60.6, "LC-ωPBE-D3(BJ)": -65.3, "ωB97M-V in C-PCM": -71.5}, {"member": "TaO(OH)₂–NHTaO(OH)₂", "ωB97M-V": -72.1, "PBE0-D3(BJ)": -50.4, "r²SCAN-D4": -77.8, "LC-ωPBE-D3(BJ)": -75.8, "ωB97M-V in C-PCM": -107.5}], "agreement": {"margin": 4.0, "all methods": {"on_each_member's_sign": {"agree": 2, "disagree": 0}, "on_each_pair's_order": {"agree": 1, "disagree": 0}}, "PBE0-D3(BJ) against ωB97M-V": {"on_each_member's_sign": {"agree": 2, "disagree": 0}, "on_each_pair's_order": {"agree": 1, "disagree": 0}, "mean_difference": 17.9, "mean_absolute_difference_as_percent_of_the_mean_size": 27.2, "mean_absolute_difference_in_changes_between_members_as_percent_of_their_mean_size": 61.0}, "r²SCAN-D4 against ωB97M-V": {"on_each_member's_sign": {"agree": 2, "disagree": 0}, "on_each_pair's_order": {"agree": 1, "disagree": 0}, "mean_difference": -3.25, "mean_absolute_difference_as_percent_of_the_mean_size": 4.9, "mean_absolute_difference_in_changes_between_members_as_percent_of_their_mean_size": 39.8}, "LC-ωPBE-D3(BJ) against ωB97M-V": {"on_each_member's_sign": {"agree": 2, "disagree": 0}, "on_each_pair's_order": {"agree": 1, "disagree": 0}, "mean_difference": -4.6, "mean_absolute_difference_as_percent_of_the_mean_size": 7.0, "mean_absolute_difference_in_changes_between_members_as_percent_of_their_mean_size": 14.6}, "ωB97M-V in C-PCM against ωB97M-V": {"on_each_member's_sign": {"agree": 2, "disagree": 0}, "on_each_pair's_order": {"agree": 1, "disagree": 0}, "mean_difference": -23.6, "mean_absolute_difference_as_percent_of_the_mean_size": 35.7, "mean_absolute_difference_in_changes_between_members_as_percent_of_their_mean_size": 192.7}}}, {"quantity": "the free energy of the whole reaction with the neutral reagent, between separate molecules with no explicit water at 25 °C, in kJ/mol", "methods_and_checks": ["Each cluster is a free molecule, whose name gives the bond that breaks after a dash, or as atoms 1 and 2 of its SMILES, and one step's rate isn't a film's etch rate. The functionals' values are def2-TZVPD single points by PySCF 2.15.1, in SMD water unless another continuum is named, on B3LYP-D4's structures, which a learned potential proposed, and with B3LYP-D4's vibrations. Any CCSD(T) is Psi4 1.11's DLPNO, with MP2's correction to the basis limit and ωB97M-V's solvation. The separate reactants are the cluster alone, and the etchant with its waters, each at 1 mol/L but for water, which is pure.", "Against eight measured equilibria, ωB97M-V's net reactions are 28 kJ/mol (109%) too favourable for the four in which HF replaces a borate's OH, and 6 (47%) off on average for the rest."], "members": [{"member": "NbO(OH)₂–NHNbO(OH)₂", "note": "The form of [NH2][Nb](=[O])([OH])[OH] that is used has NH₃(Nb) and O(Nb) in place of the named form's NH₂(Nb) and OH(Nb), since none was found that is clearly lower by ωB97M-V.", "ωB97M-V": -48.9, "PBE0-D3(BJ)": -46.6, "r²SCAN-D4": -59.7, "LC-ωPBE-D3(BJ)": -49.8, "CCSD(T)": -61.1, "ωB97M-V in C-PCM": -39.7}, {"member": "TaO(OH)₂–NHTaO(OH)₂", "ωB97M-V": -31.3, "PBE0-D3(BJ)": -27.4, "r²SCAN-D4": -38.4, "LC-ωPBE-D3(BJ)": -28.5, "CCSD(T)": -28.2, "ωB97M-V in C-PCM": -33.6}], "agreement": {"margin": 4.0, "all methods": {"on_each_member's_sign": {"agree": 2, "disagree": 0}, "on_each_pair's_order": {"agree": 1, "disagree": 0}}, "PBE0-D3(BJ) against ωB97M-V": {"on_each_member's_sign": {"agree": 2, "disagree": 0}, "on_each_pair's_order": {"agree": 1, "disagree": 0}, "mean_difference": 3.1, "mean_absolute_difference_as_percent_of_the_mean_size": 7.7, "mean_absolute_difference_in_changes_between_members_as_percent_of_their_mean_size": 9.1}, "r²SCAN-D4 against ωB97M-V": {"on_each_member's_sign": {"agree": 2, "disagree": 0}, "on_each_pair's_order": {"agree": 1, "disagree": 0}, "mean_difference": -8.95, "mean_absolute_difference_as_percent_of_the_mean_size": 22.3, "mean_absolute_difference_in_changes_between_members_as_percent_of_their_mean_size": 21.0}, "LC-ωPBE-D3(BJ) against ωB97M-V": {"on_each_member's_sign": {"agree": 2, "disagree": 0}, "on_each_pair's_order": {"agree": 1, "disagree": 0}, "mean_difference": 0.95, "mean_absolute_difference_as_percent_of_the_mean_size": 4.6, "mean_absolute_difference_in_changes_between_members_as_percent_of_their_mean_size": 21.0}, "CCSD(T) against ωB97M-V": {"on_each_member's_sign": {"agree": 2, "disagree": 0}, "on_each_pair's_order": {"agree": 1, "disagree": 0}, "mean_difference": -4.55, "mean_absolute_difference_as_percent_of_the_mean_size": 19.1, "mean_absolute_difference_in_changes_between_members_as_percent_of_their_mean_size": 86.9}, "ωB97M-V in C-PCM against ωB97M-V": {"on_each_member's_sign": {"agree": 2, "disagree": 0}, "on_each_pair's_order": {"agree": 1, "disagree": 0}, "mean_difference": 3.45, "mean_absolute_difference_as_percent_of_the_mean_size": 14.3, "mean_absolute_difference_in_changes_between_members_as_percent_of_their_mean_size": 65.3}}}]}